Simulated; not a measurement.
{"formula": "Zr3N4", "space_group": "R-3m", "property": "orbital make-up of the electronic states", "method": {"name": "r²SCAN, with Löwdin's projections of the states", "program": "our DFT code", "known_error": "In our tests on 61 crystals, our DFT code and VASP agreed within 0.05 eV on a centre and 1 point on a share nine times in ten, but another choice of orbitals often changes a share by 10 to 60% of itself, and typically moves a centre by 0.1 eV, or by 0.3 for an early metal's d and 0.7 for a metal's p."}, "notes": ["Our DFT code projects the states on free atoms' orbitals, made orthogonal by Löwdin's method, and our own script averages over energy, so counts and shares are approximate.", "A shell's centre is the mean energy of the middle 80% of its filled states, over all its element's atoms, and its marks are the means around their 10% and 90% points. Its count includes its share of the bonds, so a formally empty shell has one too.", "What a shell has below the lowest energy that is counted, as in the 2s bands of N, O and F, is left out, so its count can be short.", "Energies are from the valence-band top, and states are counted down to −12 eV. A shell may have gaps between its marks, so its centre is a mean and needn't be a level. Weight in a distant band can pull a mark far out, and the centre too.", "The shares of the highest filled and the lowest empty state are means over any states that are degenerate with them. Those within 0.3 eV can differ, since a flatter band nearby can outweigh that state.", "The rest of the states lies in shells that aren't named, such as most elements' outer s, or in no orbital, as between the atoms. Most metals' empty p shells aren't projected on, so their neighbours' counts and shares take in part of that weight.", "The remaining notes are on the crystal's structure and ground state.", "The gap in r²SCAN is typically 20 to 30% too narrow, by our tests."], "caution": "The crystal's structure or ground state is in some doubt; see the notes after the results.", "values": {"filled_shells": {"Zr 4d": {"electrons_per_atom": 2.0, "centre_eV": -3.87, "lower_mark_eV": -5.2, "upper_mark_eV": -2.0}, "N 2p": {"electrons_per_atom": 4.1, "centre_eV": -3.23, "lower_mark_eV": -5.0, "upper_mark_eV": -1.4}}, "shares_within_0.3_eV_of_the_valence_band_top_percent": {"N 2p": 93, "Zr 4d": 3, "the rest": 3}, "shares_within_0.3_eV_of_the_conduction_band_bottom_percent": {"Zr 4d": 73, "N 2p": 19, "the rest": 7}, "shares_of_the_highest_filled_state_percent": {"N 2p": 97, "the rest": 3}, "shares_of_the_lowest_empty_state_percent": {"Zr 4d": 72, "N 2p": 19, "the rest": 9}}, "structure": {"cell": {"a": 3.432, "c": 25.365}, "sites": [["Zr", "3a", 0, 0, 0], ["Zr", "6c", 0, 0, 0.222], ["N", "6c", 0, 0, 0.1321], ["N", "6c", 0, 0, 0.3782]], "relaxed_in": "r²SCAN", "starting_structure": "a calculated one from the Materials Project"}, "ground_state": {"method": "r²SCAN", "program": "our DFT code", "energy_above_hull_meV_per_atom": 51, "magnetic_order": "none"}, "notes_on_the_results": {"notes": ["The remaining notes are on the crystal's structure and ground state.", "The crystal lies 51 meV per atom above another structure of this formula, one from the Materials Project in space group Pnma."]}, "run_times": {"this_property": ["Our DFT code, r²SCAN single point with density of states (7 atoms, 9×9×9 k-mesh, 19×19×19 k-mesh for the density of states): 13 s on 16 vCPUs (AMD EPYC)."]}}